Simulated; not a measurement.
{"formula": "KVHSe2O7", "space_group": "P2_1/m", "property": "a calculation that gave no result", "of": {"calculation": "magnetocrystalline anisotropy", "settings": {"functional": "r2SCAN", "self-consistent": false}}, "method": {"name": "magnetocrystalline anisotropy, for the crystal as relaxed in r²SCAN+U (U = 1 eV on V)", "program": "dft"}, "notes": ["The remaining notes are on the crystal's structure and ground state.", "r²SCAN+U can choose the wrong magnetic order, or give one to a crystal that really has none.", "A U can give moments to a compound with one d electron that really has none, as it does the metal SrVO₃, and VO₂, whose ions really pair."], "structure": {"cell": {"a": 4.08, "b": 10.468, "c": 7.846, "beta": 96.7}, "sites": [["K", "2e", 0.4018, 0.25, 0.9445], ["V", "2e", 0.5538, 0.25, 0.4425], ["H", "2a", 0, 0, 0], ["Se", "4f", 0.2058, 0.5109, 0.3098], ["O", "2e", 0.9527, 0.25, 0.4527], ["O", "4f", 0.114, 0.5739, 0.1082], ["O", "4f", 0.4274, 0.1205, 0.2606], ["O", "4f", 0.4879, 0.1169, 0.6193]], "relaxed_in": "r²SCAN+U (U = 1 eV on V)", "starting_structure": "a calculated one from the Materials Project"}, "ground_state": {"method": "r²SCAN+U", "program": "dft", "energy_above_hull_meV_per_atom": 0, "magnetic_order": "antiferromagnetic"}, "notes_on_the_results": {"notes": ["The anisotropy is not settled, since second variation couldn't be solved, and self-consistent runs alone aren't made for an order of so low a symmetry. The finest k-mesh has 45 points, with a smearing of 0.05 eV."]}, "run_times": {"this_calculation": ["r²SCAN single point with force-theorem magnetic anisotropy, stopped by an error (24 atoms, 45 k-points, spin-polarised): 82 s on 16 vCPUs (AMD EPYC).", "r²SCAN single point (24 atoms, 45 k-points, spin-polarised): 32 s on 16 vCPUs (AMD EPYC).", "pymatgen, Ewald sums of magnetic dipoles: 1 s on 4 vCPUs (AMD EPYC).", "Together these used 30 vCPU-minutes."]}}